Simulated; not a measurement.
{"step": "HfH(NH2)(Cp)* → HfH(NH2)* + (Cp)*", "abbreviations": {"Cp": "cyclopentadienyl, C5H5"}, "face": "HfN(100)", "about": "Part of a network of reactions for the thermal atomic layer deposition of HfN on itself. The slab was cut from the crystal at rev-vdW-DF2's lattice (a = 4.529 Å), and is 6.9 Å thick, with its lowest 50% of atoms held and Hf and N outermost. In rev-vdW-DF2 it had the lowest surface energy of 6 endings with the film's own formula, of 6 low-index faces that aren't polar, each in its smallest cell. In rev-vdW-DF2's tests of this slab with Cl, CO and an adatom, a finer k-mesh than the energies' moved an energy of adsorption by up to 0.02 eV (1.1%), a wider cell (where the site was the same) by 0.01 eV (0.6%), and more held layers by 0.07 eV (3.0%), where the percentages are of those energies' mean size. Its low work function can bring the program's warning of density in the vacuum, but 7.5 Å more vacuum moved the energies of NH₃, NH₂ and Br by at most 0.001 eV (0.1% of their binding). Vibrations are taken on a rigid slab, so by the reduced mass the stretch of a bond to one of its N, other than H's, can be a quarter or more too low.", "method": "Plane-wave PAW DFT in our DFT code. rev-vdW-DF2 made the structures and vibrations, from starts that learned potentials proposed, and r²SCAN+rVV10, optB88-vdW and RPBE are single points on those structures. optB88-vdW is close kin to rev-vdW-DF2, so their agreement shows little, and RPBE has no dispersion, so it binds large fragments too weakly. A star marks what is adsorbed. Each fragment is alone in its cell on a clean face, where a film that grows is crowded and rough. Energies are electronic, with no zero-point energy unless they say so. The slab is Hf40N40, with its lowest 40 atoms held, in a cell of 1.03 nm² by 25 Å, with a dipole correction. Its k-mesh is 2×2 shifted for structures and 3×3 for energies, which are extrapolated from a Gaussian smearing of 0.2 eV. Each energy had a search for lower electronic states. rev-vdW-DF2's also tested for a magnet, and the other methods have spin only where it found one. Wavenumbers are with the slab held still, so by the reduced mass the stretch of a bond to one of its atoms is too low, by up to about half where that atom is much the lighter. Reactants and products are each at their lowest found, and apart, from runs that aren't among those timed here. Atoms count as bonded within 1.22 times the sum of their covalent radii plus 0.1 Å, and hollows of different stacking aren't told apart.", "search": "The learned potential PET-MAD began 32 scans, and refined the lowest, which it also tried at 24 other places. Another learned potential climbed from 32 copies of the lowest tops. DFT tried 1 of the lowest paths, and a lower one may exist. Moves between sites and conformers are taken to be faster than the step. One calculator jumped between all these structures, which is the likely cause of any warning on its trajectory's energy.", "known_errors": ["Against 15 barriers of small molecules on Ru, Rh, Ir and NiAl, derived from measurements (three are those of functionals that match molecular beams, one of them RPBE), the mean absolute error was 0.41 eV (46% of the mean size) in rev-vdW-DF2, 0.50 (55%) in r²SCAN+rVV10, 0.35 (39%) in optB88-vdW and 0.16 (18%) in RPBE. On average rev-vdW-DF2 put the 7 from the gas 0.56 eV (77%) too low, the 5 splittings on the surface 0.29 eV (31%) too low and the 3 recombinations 0.28 eV (22%) too high. In rev-vdW-DF2, 29 differences between them of over 0.2 eV (0.87 on average) were 58% off, and 86% had the right sign. So rev-vdW-DF2 missed our pass mark (0.2 eV and 25%, with differences under 50% off and 85% right in sign). RPBE met it. Trends between faces are barely tested. No measured case had a halogen, a precursor or a large ligand, or was on Mo or a silicide.", "In all 26 whole reactions that were checked against tabulated enthalpies (of metal halides, carbonyls and RuO₄), all four methods put the way from the gaseous precursor to the film too far uphill, by a mean 1.6 to 1.9 eV a molecule (47% to 57% of the mean size). Their spread doesn't show this error, and how it's shared among the steps is unknown.", "A random 162 steps were searched again on PET-MAD alone, about three times as hard and from another seed. In rev-vdW-DF2 its top was over 0.1 eV lower (about 14% of a typical barrier) in 24, and that much higher in 11. Only 10 of the lower ones were converged saddles that lead to the products, and those were at most 0.5 eV lower.", "As a test of the program alone, VASP made r²SCAN+rVV10 single points on the same structures for 1099 steps of smaller fragments without spin. Its barriers differed from our DFT code's by a mean 0.004 eV (0.6% of their mean size), and by at most 0.03."], "outcome": "The top is a saddle that was converged on DFT's forces, with a negative curvature along its mode. DFT relaxations from its two sides gave the structures before and after it. Those could stop at 0.05 eV/Å, so either may be a shelf and no true minimum. It's the highest point of a path of several stages, not all of which DFT followed. The Hf–C distance is already 2.87 Å in the minimum before this saddle, which is past what counts as a bond. DFT also followed that first stretch, and its top lies 0.22 eV lower in rev-vdW-DF2, though that is no converged saddle.", "top_above_the_reactants_eV": {"rev-vdW-DF2": 1.56, "r²SCAN+rVV10": 1.57, "optB88-vdW": 1.43, "RPBE": 1.77, "range": "0.34 eV, 21% of their mean size (0.14 eV without RPBE)"}, "reaction_energy_eV": {"rev-vdW-DF2": 0.91, "r²SCAN+rVV10": 0.89, "optB88-vdW": 0.8, "RPBE": 1.14, "range": "0.34 eV, 36% of their mean size (0.11 eV without RPBE)", "signs": "agree"}, "rates": {"about": "By transition-state theory, at kT/h over the highest in free energy of the top and the two sides, with no tunnelling, diffusion or count of equivalent paths. Where two fragments meet, a constant is per site, and is to be multiplied by both coverages. The adsorbate's atoms vibrate harmonically on a rigid slab, with imaginary modes and those under 50 cm⁻¹ raised to that, which understates the entropy of what is loosely bound.", "°C": [200, 300, 400], "forward": {"rev-vdW-DF2_zero_point_change_to_the_top_eV": -0.07, "rev-vdW-DF2_prefactor_over_the_top_at_300_°C_per_s": "7.7e+12", "log10_rate_constant_per_s": {"rev-vdW-DF2": [-3.1, -0.2, 1.7], "r²SCAN+rVV10": [-3.2, -0.3, 1.7], "optB88-vdW": [-1.6, 0.9, 2.8], "RPBE": [-5.3, -2.1, 0.2], "range": [3.7, 3.0, 2.6], "range_without_RPBE": [1.6, 1.2, 1.1]}}, "backward": {"rev-vdW-DF2_zero_point_change_to_the_top_eV": -0.01, "rev-vdW-DF2_prefactor_over_the_top_at_300_°C_per_s": "2.4e+12", "log10_rate_constant_per_s": {"rev-vdW-DF2": [5.5, 6.7, 7.6], "r²SCAN+rVV10": [5.1, 6.4, 7.3], "optB88-vdW": [5.8, 6.9, 7.8], "RPBE": [5.7, 6.9, 7.7], "range": [0.7, 0.5, 0.5], "range_without_RPBE": [0.7, 0.5, 0.5]}}}, "in_rev-vdW-DF2": {"apart": {"HfH(NH2)(Cp)*": "Hf to 4 Hf and 1 N; H to 1 Hf; N to 1 Hf", "HfH(NH2)*": "Hf to 4 Hf and 1 N; H to 1 Hf; N to 1 Hf", "(Cp)*": "C to 1 Hf (×2)"}, "along_the_path": {"before": {"eV_against_the_top_on_the_structures_mesh": -0.22, "parting_Hf1–C10_Å": 2.87, "bonded": "Hf to 4 Hf and 1 N; C to 1 Hf (×2); H to 1 Hf; N to 1 Hf"}, "top": {"eV_against_the_top_on_the_structures_mesh": 0.0, "parting_Hf1–C10_Å": 3.73, "bonded": "Hf to 4 Hf and 1 N; C to 1 Hf (×2); H to 1 Hf; N to 1 Hf"}, "after": {"eV_against_the_top_on_the_structures_mesh": -0.65, "parting_Hf1–C10_Å": 5.05, "bonded": "Hf to 4 Hf and 1 N; C to 1 Hf (×2); H to 1 Hf; N to 1 Hf"}}, "at_the_top": {"bonds_to_the_slab_Å": {"Hf1–N(s)": [2.05], "Hf1–Hf(s)": [3.07, 3.08, 3.09, 3.1], "C2–Hf(s)": [2.69], "C6–Hf(s)": [2.77], "H12–Hf(s)": [2.03], "N13–Hf(s)": [2.33]}, "own_bonds_Å": {"C2–C4": 1.42, "C4–C6": 1.42, "C6–C8": 1.44, "C2–C10": 1.43, "C8–C10": 1.4, "Hf1–H12": 2.01, "Hf1–N13": 2.17}, "bader_charge_e": -0.96, "bader_charges_e": {"Hf1": 1.12, "C2": -0.23, "C4": -0.1, "C6": -0.21, "C8": -0.12, "C10": -0.07, "N13": -1.35}, "work_function_eV": {"clean": 2.87, "with_it": 3.31}, "d_band_centre_of_the_bonded_atoms_when_clean_eV": 1.44, "largest_move_of_a_slab_atom_Å": 0.15, "wavenumbers_cm-1": "93i 53 57 68 94 122 143 164 176 211 298 404 467 564 584 588 598 608 653 685 709 810 814 821 842 986 990 1029 1044 1102 1106 1231 1302 1335 1342 1396 1418 1456 3021 3029 3068 3074 3125 3314 3396", "structure_Å": "Hf1 0.00 0.00 2.00; C2 -0.30 4.89 2.66; H3 0.72 5.23 2.83; C4 -1.44 5.73 2.57; H5 -1.42 6.82 2.53; C6 -2.60 4.91 2.60; H7 -3.63 5.27 2.74; C8 -2.17 3.56 2.81; H9 -2.82 2.69 2.96; C10 -0.77 3.55 2.86; H11 -0.12 2.68 2.97; H12 -1.86 0.77 1.97; N13 1.90 -0.98 2.31; H14 1.91 -1.93 2.72; H15 2.66 -0.45 2.75; Hf(s) 2.07 -1.03 -0.02; Hf(s) -1.03 -2.07 -0.07; Hf(s) 1.04 2.08 -0.04; Hf(s) -2.07 1.04 -0.03; N(s) 0.00 0.00 -0.06; Hf(s) 0.00 5.06 -0.01; Hf(s) -3.02 4.08 -0.01"}}, "run_times": ["a search for a fragment's poses with the learned potential PET-MAD (95 atoms): 1,066 s on 16 vCPUs (Intel Xeon).", "a search for a step's saddles with the learned potential PET-MAD (95 atoms): 2,664 s on 16 vCPUs (Intel Xeon).", "rev-vdW-DF2 search for a saddle and its ends in our DFT code, with the learned potential PET-MAD choosing the steps, 3 runs (95 atoms): 735 to 1,377 s each on 16 vCPUs (AMD EPYC, Intel Xeon).", "rev-vdW-DF2 relaxation of a slab in our DFT code (80 atoms): 41 s on 16 vCPUs (AMD EPYC).", "rev-vdW-DF2 single point on a slab in our DFT code, with a search for lower electronic states, 3 runs (80 to 95 atoms): 50 to 641 s each on 16 vCPUs (AMD EPYC, Intel Xeon).", "r²SCAN+rVV10 single point on a slab in our DFT code, with a search for lower electronic states, 2 runs (80 to 95 atoms): 185 to 784 s each on 16 vCPUs (AMD EPYC, Intel Xeon).", "optB88-vdW single point on a slab in our DFT code, with a search for lower electronic states, 2 runs (80 to 95 atoms): 68 to 156 s each on 16 vCPUs (AMD EPYC, Intel Xeon).", "RPBE single point on a slab in our DFT code, with a search for lower electronic states, 2 runs (80 to 95 atoms): 60 to 97 s each on 16 vCPUs (AMD EPYC, Intel Xeon).", "searches for saddles and their ends with a learned potential, and not DFT (95 atoms): 29 s on one shared H100.", "rev-vdW-DF2 force constants of an adsorbate by finite differences in our DFT code, 3 runs (95 atoms): 625 to 773 s each on 16 vCPUs (AMD EPYC)."]}